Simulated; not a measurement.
{"material": "amorphous Al₆₃Si₃₇ oxynitride with 11% N", "nominal_atomic_percent": {"Al": 24.26, "N": 6.76, "O": 54.73, "Si": 14.25}, "how_its_cells_were_made": "The learned potential PET-MAD-S 1.6 cooled 6 melts of about 103 atoms (starting temperature 3700 to 4100 K) at 81 to 91 K/ps, with its pressure corrected to DFT's, to 45% of their starting temperature, and then to 300 K in a few ps. VASP, in r²SCAN+rVV10 without spin, then relaxed each glass's atoms and volume at 0 K. Springs kept the hot anions from pairing. So fast a quench leaves more disorder than a real glass has, and the composition may really crystallise or unmix.", "cells": 6, "density": {"method": "The volume that VASP's r²SCAN+rVV10 gave after the learned potential's quench.", "known_error": "It was 4% from the measured density (root mean square) in 45 oxide glasses and dense films.", "g_per_cm3": 2.92}, "thermal_conductivity": {"method": "Calculated by the harmonic theory of Allen and Feldman, in r²SCAN+rVV10 without spin, by our plane-wave PAW DFT code. That relaxed each cell's atoms again at its volume, to 0.003 eV/Å, and found its force constants by perturbation theory, at 500 eV and Γ. They were interpolated to 4×4×4 wavevectors, with the long-ranged forces of the Born charges. A mode's diffusivity sums its couplings to the others by the heat flux, and we gave that sum's delta function a Gaussian's standard deviation of 1.5 to 1.6 meV, which is four spacings of the lower half of the modes. The modes have Bose–Einstein statistics, and the structure is frozen at every temperature. Anharmonicity, the long free paths of sound waves, any electrons' heat and a film's interfaces are left out.", "known_error": "It usually reads low, and it failed its check on films. For about 55 bulk oxide glasses at room temperature, it gave a median 0.8 of the measured value, and 0.65 to 1.1 for eight in ten. About a quarter of those were measured as diffusivities, which we multiplied by our own heat capacities. For 19 oxide and nitride films the median was 0.8 too, but that range was 0.5 to 1.6, and it predicted the changes between one laboratory's films no better than assuming none. In–Zn and In–Ga–Zn oxides read 0.45 to 0.75, and no oxide of Hf or Zr could be checked. Other temperatures are nearly unchecked, and the cold values can be much lower still, as Si₃N₄'s was at 100 K.", "numerical_tests": "In tests on three to fourteen oxide cells each, other k-points, a higher cutoff or HSE06 moved the value at 300 K by under 2%. Twice the atoms moved Al₂O₃'s by 2%, and SiO₂'s by −1 ± 8%. VASP's force constants, with our own sum, agreed within 3% in two cells.", "at_300_k_w_per_m_k": 1.25, "its_standard_error_over_the_cells": 0.02, "by_cell_at_300_k_w_per_m_k": {"1": 1.26, "2": 1.3, "3": 1.18, "4": 1.26, "5": 1.26, "6": 1.22}, "thermal_diffusivity_at_300_k_mm2_per_s": 0.561, "by_temperature_w_per_m_k": {"100 K": 0.502, "150 K": 0.775, "200 K": 0.982, "250 K": 1.13, "300 K": 1.25, "400 K": 1.4, "500 K": 1.48, "600 K": 1.54}}, "minimum_thermal_conductivity": {"method": "Cahill and Pohl's formula, for comparison, with the speeds of sound from Voigt's averages of VASP's r²SCAN+rVV10 elastic constants. For those a learned potential proposed how the ions follow a strain.", "known_error": "For about 75 oxides and nitrides, the value at 300 K was a median 1.0 times the measured one, and 0.7 to 1.6 for eight in ten. Such cells' Young's moduli average about a fifth under the measured ones, so the speeds are probably a tenth low.", "longitudinal_and_transverse_speeds_km_per_s": [7.61, 4.27], "at_300_k_w_per_m_k": 1.4, "at_high_temperature_w_per_m_k": 1.8}, "thermodynamics": {"method": "Our harmonic sums over the same r²SCAN+rVV10 modes of our DFT code, at constant volume.", "known_error": "They weren't checked against measurements. They leave out anharmonicity, expansion, the glass transition and the configurational entropy.", "heat_capacity_j_per_g_k": {"100 K": 0.226, "150 K": 0.392, "200 K": 0.538, "250 K": 0.661, "300 K": 0.761, "400 K": 0.905, "500 K": 0.996, "600 K": 1.06}, "vibrational_entropy_at_300_k_j_per_k_and_mole_of_atoms": 13.0, "zero_point_energy_mev_per_atom": 97.2}, "vibrations": {"method": "Our sums over the same harmonic r²SCAN+rVV10 modes and Allen–Feldman diffusivities of our DFT code, with the cells pooled. A participation ratio is 1 where all atoms share a mode's energy equally.", "known_error": "They weren't checked against measurements. In four cells of various glasses, VASP's wavenumbers agreed within about 5 cm⁻¹ (root mean square). So small a cell describes the lowest band poorly, and overstates a localised mode's participation ratio.", "columns": ["per cent of the modes", "their mean diffusivity in mm²/s", "per cent of the conductivity at 300 K", "their mean participation ratio at Γ", "per cent of the infrared intensity at Γ, by the Born charges of every cell"], "by_wavenumber_per_cm": {"0 to 100": [2.7, 1.268, 9.8, 0.35, 0.4], "100 to 200": [10.7, 0.76, 22.4, 0.49, 1.6], "200 to 300": [13.7, 0.654, 22.9, 0.48, 3.4], "300 to 400": [14.0, 0.567, 18.2, 0.48, 7.2], "400 to 500": [11.8, 0.471, 11.1, 0.47, 9.8], "500 to 600": [10.0, 0.395, 6.6, 0.42, 10.1], "600 to 700": [9.3, 0.336, 4.3, 0.36, 12.6], "700 to 800": [8.0, 0.255, 2.2, 0.29, 14.7], "800 to 900": [6.3, 0.22, 1.2, 0.19, 12.7], "900 to 1000": [5.7, 0.185, 0.7, 0.13, 10.8], "1000 to 1100": [5.0, 0.188, 0.4, 0.11, 10.7], "1100 to 1200": [2.6, 0.207, 0.2, 0.08, 5.3], "1200 to 1300": [0.3, 0.087, 0.0, 0.03, 0.6]}}, "dielectric_response": {"method": "Perturbation theory in r²SCAN+rVV10 by our DFT code, on a shifted 2×2×2 mesh, with the ions' part from the harmonic modes at Γ. One soft mode can dominate that part in a cell, so these are medians over every cell.", "known_error": "These weren't themselves checked against measurements. In 356 oxide cells both constants were a median 2% above those of a method in VASP, whose static constant erred by about 25% against measured oxides. That one was 1.6 to 1.8 times too high for five of nine films with much La or Zr, and only 0.4 to 0.6 of the four highest measured constants, those of Nb₂O₅, SrTa₂O₆, LaLuO₃ and a bismuth borate.", "electronic_dielectric_constant": 2.78, "static_dielectric_constant": 8.12, "mean_born_charges_e": {"Al": 2.78, "N": -2.1, "O": -1.8, "Si": 3.16}}, "run_times": ["r²SCAN+rVV10 relaxation, perturbation theory with a field and Allen–Feldman sums in our DFT code, 6 runs (101 to 104 atoms): 330 to 422 s each on 16 vCPUs (AMD EPYC)."]}